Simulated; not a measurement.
{"formula": "V2MoO8", "space_group": "C2/m", "property": "Seebeck coefficient against doping and temperature", "of": {"carriers": "electrons"}, "method": {"name": "Boltzmann equation at a constant relaxation time, on HSE06's bands with spin–orbit coupling", "program": "The DFT code and BoltzTraP2 26.3.1", "known_error": "In our tests on five undoped semimetals at 300 K, it had the wrong sign in two, and missed the measured coefficients by 8 to 79 μV/K, while it gave another, Fe₂VAl, a false gap of about 1 eV. In later tests with the DFT code on ScAs and WSi₂, whose bands overlap by over 1 eV, it had the right signs, and missed their small coefficients by up to 7 μV/K. In our tests on 16 doped crystals with gaps under 1 eV in r²SCAN, it missed 66 measured coefficients by 20 μV/K in the median, and nine in ten by under 70. Our tests had bands that were fitted to HSE06's levels at fewer k-points. Our checks add no k-points between the lines that a note describes, so a value can occasionally be off by several times what they show, above all where many bands cross near an edge, as in a supercell."}, "notes": ["Each mass is that of one parabolic band with as many electrons and the same conductivity or Seebeck coefficient. Those are of the electrons alone, and count the undoped crystal's own among them.", "While one sign of carrier conducts, the coefficient depends on how the relaxation time changes with energy, and not on its length. The second set of values has scattering in proportion to the density of states, which in doped crystals missed measurements by more, nearly always falling short, and sometimes had the wrong sign.", "The highest power factor is sought among the dopings of 10¹⁷ to 10²¹ per cm³ that give the coefficient the carriers' own sign, and leave the Fermi level within 0.5 eV of the gap.", "Doping only moves the Fermi level in the static crystal's bands, which is crude at 10²¹ per cm³. Phonon drag and polarons are left out, and whether the crystal can be so doped or so heated isn't calculated.", "The remaining notes are on the crystal's structure and ground state.", "A real form can lie above another if it is made at high pressure or temperature. DFT can also misrank two forms, as r²SCAN puts rutile above anatase, and hcp Co above bcc."], "caution": "Some of these results are doubtful; see the notes after them.", "values": {"net_doping_per_cm3": [1e+18, 1e+19, 1e+20, 1e+21], "seebeck_coefficient_microvolt_per_K": {"300 K": [-417, -219, -49, null], "600 K": [-476, -279, -91, null], "900 K": [-396, -311, -122, null]}, "seebeck_coefficient_with_scattering_by_density_of_states_microvolt_per_K": {"300 K": [-413, -215, -43, null], "600 K": [-470, -272, -82, null], "900 K": [-443, -303, -110, null]}, "seebeck_coefficient_by_axis_microvolt_per_K": {"best conducting": {"300 K": [-416, -218, -48, null], "600 K": [-475, -278, -90, null], "900 K": [-364, -309, -121, null]}, "second": {"300 K": [-417, -219, -49, null], "600 K": [-477, -280, -92, null], "900 K": [-434, -313, -123, null]}, "third": {"300 K": [null, null, null, null], "600 K": [null, null, null, null], "900 K": [868, null, null, null]}}, "conductivity_over_relaxation_time_1e18_per_ohm_m_s": {"300 K": [0.12, 1.2, 11, null], "600 K": [0.11, 1.1, 11, null], "900 K": [0.22, 1.1, 10, null]}, "conductivity_over_relaxation_time_by_axis_1e18_per_ohm_m_s": {"best conducting": {"300 K": [0.18, 1.8, 17, null], "600 K": [0.18, 1.7, 16, null], "900 K": [0.35, 1.7, 16, null]}, "second": {"300 K": [0.17, 1.7, 16, null], "600 K": [0.17, 1.6, 15, null], "900 K": [0.32, 1.6, 15, null]}, "third": {"300 K": [null, null, null, null], "600 K": [null, null, null, null], "900 K": [0.0005, null, null, null]}}, "undoped_seebeck_coefficient_microvolt_per_K": {"600 K": -566, "900 K": -371}, "undoped_seebeck_coefficient_with_scattering_by_density_of_states_microvolt_per_K": {"600 K": -708, "900 K": -471}, "undoped_seebeck_coefficient_by_axis_microvolt_per_K": {"best conducting": {"600 K": -489, "900 K": -313}, "second": {"600 K": -663, "900 K": -442}, "third": {"600 K": 1049, "900 K": 838}}, "undoped_conductivity_over_relaxation_time_1e18_per_ohm_m_s": {"600 K": 0.0074, "900 K": 0.16}, "undoped_conductivity_over_relaxation_time_by_axis_1e18_per_ohm_m_s": {"best conducting": {"600 K": 0.012, "900 K": 0.27}, "second": {"600 K": 0.01, "900 K": 0.23}, "third": {"600 K": 2.7e-05, "900 K": 0.00072}}, "undoped_carriers_of_each_sign_per_cm3": {"600 K": 5.9e+16, "900 K": 1.4e+18}, "fermi_level_above_the_conduction_band_bottom_eV": {"300 K": [-0.07, -0.01, 0.14, null], "600 K": [-0.18, -0.06, 0.14, null], "900 K": [-0.26, -0.12, 0.12, null]}, "conductivity_mass_in_electron_masses": {"300 K": [0.24, 0.24, 0.26, null], "600 K": [0.25, 0.25, 0.27, null], "900 K": [0.26, 0.26, 0.28, null]}, "seebeck_mass_in_electron_masses": {"300 K": [0.55, 0.52, 0.35, null], "600 K": [0.44, 0.43, 0.35, null], "900 K": [0.39, 0.38, 0.33, null]}, "highest_power_factor_over_relaxation_time_1e10_W_per_m_K2_s": {"300 K": 6.0, "600 K": 12, "900 K": 17}, "doping_at_that_power_factor_per_cm3": {"300 K": 2e+19, "600 K": 4e+19, "900 K": 5e+19}, "seebeck_coefficient_at_that_power_factor_microvolt_per_K": {"300 K": -170, "600 K": -171, "900 K": -171}, "gap_of_these_bands_eV": 0.82}, "structure": {"cell": {"a": 19.188, "b": 3.71, "c": 3.857, "beta": 90.21}, "sites": [["V", "4i", 0.1896, 0, 0.0909], ["Mo", "2a", 0, 0, 0], ["O", "2b", 0, 0.5, 0], ["O", "2c", 0, 0, 0.5], ["O", "4i", 0.0987, 0, 0.0044], ["O", "4i", 0.189, 0, 0.5025], ["O", "4i", 0.2913, 0, 0.9935]], "relaxed_in": "r²SCAN", "starting_structure": "a calculated one from the Materials Project"}, "ground_state": {"method": "r²SCAN", "program": "dft", "energy_above_hull_meV_per_atom": 72, "magnetic_order": "none"}, "notes_on_the_results": {"notes": ["HSE06's levels were calculated at every k-point. A rough fit to them, from r²SCAN's bands, served only to choose the first of those k-points.", "The bands have a gap of 0.82 eV, against a gap of 0.11 eV in r²SCAN with spin–orbit coupling. HSE06 was made self-consistent on a thin k-mesh, which can widen a narrow gap by about 0.05 eV.", "Within 0.3 eV of their bottom, the conduction bands have minima at the zone-boundary point k = (1, 0, 0) (one valley). Here k is in the reciprocal axes of the conventional cell. Valleys with a barrier of under 15 meV between them count as one. Where two bands cross, the interpolation can make the crossing look like a valley.", "The sums count the calculated bands' states within 1.2 eV of the band edges, with BoltzTraP2's limit on the Fermi function's argument (fd._FD_XMAX) set to 60. For the second set, our script finds the mean squared velocity at each energy in bins of 0.005 meV, on up to eight randomly shifted k-meshes.", "BoltzTraP2 interpolated the bands from 1,643 k-points that symmetry leaves distinct, and misses further points near the edges by about 1 meV. The crystal's lattice planes lie up to 9.6 Å apart, so each k-point near a band edge was put on a line of 16 across the zone, at right angles to those planes. As a check, the sums were repeated with lines of half as many, and with a Fourier series that is smoother from one line to the next, each time with other random shifts. That changes the given tables of Seebeck coefficients and conductivities by 2% or less, with a coefficient's size taken as at least 86 μV/K and at most 500. Any that it changes by over 5%, or doesn't give, is null, as is an axis's coefficient wherever its conductivity is. So is any mass or power factor that rests on one, or itself changes by over 10%, or whose best doping isn't settled.", "The undoped crystal's own electrons and holes change the coefficient by 10 μV/K or more up to 10¹⁸ per cm³ at 900 K, and the second set's often at heavier doping and lower temperature too. Those values hang on the gap, and on giving electrons and holes the same relaxation time.", "The undoped values hang on the gap, and the coefficient above all on the assumption that electrons and holes have the same relaxation time. At 600 K they hold only for a perfect crystal, since a real one's defects can outnumber so few carriers. At 300 K so few carriers cross the gap that they aren't given.", "A Seebeck coefficient is also null where the Fermi level would lie over 0.5 eV beyond the gap, which wasn't calculated.", "The values without an axis are for grains of all orientations side by side. In so low a symmetry the axes are the conductivity's principal ones, which are found anew at each doping and temperature. It can conduct under 5% as well along the third as it does at best, so the coefficient there is of little use, and a few carriers of the other sign can set it.", "The remaining notes are on the crystal's structure and ground state.", "Another structure of this formula, one from the Materials Project in space group Cm, lies 48 meV per atom below the crystal.", "In r²SCAN, a gap as narrow as this crystal's is often half the real one, or less."]}, "run_times": {"this_property": ["r²SCAN+SOC single point with band energies, 8 runs (11 atoms, 160 k-points): from 10 s (bands at 12 k-points) to 29 s (bands at 83 k-points) on 16 vCPUs, summing to 2.3 min.", "Gaussian-process model of a hybrid's correction to the bands, 4 runs: 1 to 2 s each on 4 vCPUs (Intel Xeon), summing to 7 s.", "HSE06+SOC single point with band energies, 12 runs (11 atoms, 30 k-points, light settings): from 49 s (bands at 19 k-points) to 16 min (bands at 183 k-points) on 16 vCPUs, summing to 90 min.", "BoltzTraP2, band interpolation and Boltzmann transport (11 atoms, 8 bands, 1,643 irreducible k-points): 2.4 min on 16 vCPUs (AMD EPYC).", "BoltzTraP2, band interpolation and Boltzmann transport, 2 runs (11 atoms, 8 bands): 66 s (1,643 irreducible k-points) and 84 s (913 irreducible k-points) on 4 vCPUs (Intel Xeon).", "BoltzTraP2, band interpolation and search for valleys (11 atoms, 8 bands, 502 irreducible k-points): 33 s on 4 vCPUs (Intel Xeon).", "Together these used 25 vCPU-hours."]}}